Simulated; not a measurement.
{"formula": "Na3BiO4", "space_group": "P2/c", "property": "orbital make-up of the electronic states", "method": {"name": "r²SCAN, with Löwdin's projections of the states", "program": "our DFT code", "known_error": "In our tests on 61 crystals, our DFT code and VASP agreed within 0.05 eV on a centre and 1 point on a share nine times in ten, but another choice of orbitals often changes a share by 10 to 60% of itself, and typically moves a centre by 0.1 eV, or by 0.3 for an early metal's d and 0.7 for a metal's p."}, "notes": ["Our DFT code projects the states on free atoms' orbitals, made orthogonal by Löwdin's method, and our own script averages over energy, so counts and shares are approximate.", "A shell's centre is the mean energy of the middle 80% of its filled states, over all its element's atoms, and its marks are the means around their 10% and 90% points. Its count includes its share of the bonds, so a formally empty shell has one too.", "What a shell has below the lowest energy that is counted, as in the 2s bands of N, O and F, is left out, so its count can be short.", "Energies are from the valence-band top, and states are counted down to −12 eV, or −17 for Bi 6s. A shell may have gaps between its marks, so its centre is a mean and needn't be a level. Weight in a distant band can pull a mark far out, and the centre too.", "The shares of the highest filled and the lowest empty state are means over any states that are degenerate with them. Those within 0.3 eV can differ, since a flatter band nearby can outweigh that state.", "The rest of the states lies in shells that aren't named, such as most elements' outer s, or in no orbital, as between the atoms. At the lowest empty state it is so large that the named shells are a poor description. Most metals' empty p shells aren't projected on, so their neighbours' counts and shares take in part of that weight.", "These states are calculated without spin–orbit coupling, which would split Bi 6p.", "The remaining notes are on the crystal's structure and ground state.", "The gap in r²SCAN is typically 20 to 30% too narrow, by our tests."], "caution": "The crystal's structure or ground state is in some doubt; see the notes after the results.", "values": {"filled_shells": {"Bi 6s": {"electrons_per_atom": 1.0, "centre_eV": -8.22, "lower_mark_eV": -9.3, "upper_mark_eV": -7.4}, "Bi 6p": {"electrons_per_atom": 1.2, "centre_eV": -3.33, "lower_mark_eV": -4.1, "upper_mark_eV": -2.1}, "O 2p": {"electrons_per_atom": 5.1, "centre_eV": -1.27, "lower_mark_eV": -3.8, "upper_mark_eV": -0.2}}, "shares_within_0.3_eV_of_the_valence_band_top_percent": {"O 2p": 98, "the rest": 2}, "shares_within_0.3_eV_of_the_conduction_band_bottom_percent": {"O 2p": 49, "Bi 6s": 16, "the rest": 34}, "shares_of_the_highest_filled_state_percent": {"O 2p": 98, "the rest": 2}, "shares_of_the_lowest_empty_state_percent": {"O 2p": 44, "Bi 6s": 15, "the rest": 40}}, "structure": {"cell": {"a": 5.839, "b": 6.676, "c": 5.652, "beta": 109.81}, "sites": [["Na", "2e", 0, 0.1023, 0.25], ["Na", "2e", 0, 0.6292, 0.25], ["Na", "2f", 0.5, 0.8816, 0.25], ["Bi", "2f", 0.5, 0.363, 0.25], ["O", "4g", 0.2646, 0.1538, 0.0315], ["O", "4g", 0.2913, 0.3989, 0.5012]], "relaxed_in": "r²SCAN", "starting_structure": "a measured one from the Crystallography Open Database"}, "ground_state": {"method": "r²SCAN", "program": "our DFT code", "energy_above_hull_meV_per_atom": 0, "magnetic_order": "none"}, "notes_on_the_results": {"notes": ["The remaining notes are on the crystal's structure and ground state.", "Learned potentials relaxed some other structures of this formula and put them higher, and DFT didn't calculate them, so one may still be lower."]}, "run_times": {"this_property": ["Our DFT code, r²SCAN single point with density of states (16 atoms, 100 k-points, 990-point k-mesh for the density of states): 29 s on 16 vCPUs (AMD EPYC)."]}}